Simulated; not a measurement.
{"formula": "SnP2O6", "space_group": "Pbca", "property": "Bader charges", "method": {"name": "r²SCAN+rVV10, with Bader's analysis of the density", "program": "our DFT code", "known_error": "In our tests on over 100 crystals, our DFT code's and VASP's mean charges of an element differed by 0.01 e in the median, and by about 0.3 e at most, in perchlorates, where our DFT code's match a calculation with all the electrons."}, "notes": ["Sites are numbered by element in the order of the structure's list, and are given only where an element's atoms differ by 0.05 e or more.", "A Bader charge is not an oxidation state: in a salt it's usually smaller, and in an alloy it also counts how the atoms share the space.", "Our own script averages the atoms' charges, and gives any maximum of the density on a bond between two like atoms of a non-metal or metalloid to those atoms.", "The values leave out spin–orbit coupling.", "The remaining notes are on the crystal's structure and ground state.", "The gap in r²SCAN+rVV10 is typically 20 to 30% too narrow, by our tests."], "values": {"mean_charges_e": {"Sn": 1.56, "P": 3.87, "O": -1.55}, "charges_of_unlike_sites_e": {"O1": -1.52, "O2": -1.6, "O3": -1.51, "O4": -1.54, "O5": -1.59, "O6": -1.55}, "mean_basin_volumes_Å3": {"Sn": 25.9, "P": 2.9, "O": 16.8}}, "structure": {"cell": {"a": 7.329, "b": 9.11, "c": 16.162}, "sites": [["Sn", "8c", 0.0448, 0.0045, 0.1878], ["P", "8c", 0.115, 0.7024, 0.0793], ["P", "8c", 0.2306, 0.7434, 0.9103], ["O", "8c", 0.0711, 0.6551, 0.4007], ["O", "8c", 0.0951, 0.1576, 0.4323], ["O", "8c", 0.1309, 0.6337, 0.5866], ["O", "8c", 0.1918, 0.6118, 0.1474], ["O", "8c", 0.2005, 0.6512, 0.9937], ["O", "8c", 0.2246, 0.1396, 0.8424]], "relaxed_in": "r²SCAN+rVV10", "starting_structure": "a calculated one from the Materials Project"}, "ground_state": {"method": "r²SCAN+rVV10", "program": "our DFT code", "energy_above_hull_meV_per_atom": 23, "magnetic_order": "none"}, "run_times": {"this_property": ["Our DFT code, r²SCAN+rVV10 single point with Bader charges (72 atoms, 40 k-points): 79 s on 16 vCPUs (AMD EPYC)."]}}